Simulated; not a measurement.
{"formula": "AuGeTe", "space_group": "Pmn2_1", "property": "Mössbauer parameters", "of": {"nucleus": "197Au"}, "method": {"name": "r²SCAN+rVV10", "program": "dft", "known_error": "Those of linear gold(I) were 11 to 38% too small, and those of square-planar gold(III) up to 1.9 mm/s off, most of all where the measured one is near zero."}, "notes": ["Spin–orbit coupling is left out, which can move the gradients at and beside Au and Te. In our tests it moved some heavy elements' by next to nothing, and Bi's in Bi₂Se₃ by over half.", "The line was fitted to shifts from −1.47 to +2.45 mm/s, so one outside that range may be further off."], "structure": {"cell": {"a": 4.167, "b": 8.389, "c": 4.39}, "sites": [["Au", "2a", 0, 0.1867, 0], ["Ge", "2a", 0, 0.892, 0.2027], ["Te", "2a", 0, 0.659, 0.7854]], "relaxed_in": "r²SCAN+rVV10", "starting_structure": "a calculated one from the Alexandria database"}, "values": {"sites": {"Au": {"isomer_shift_mm_per_s": null, "quadrupole_splitting_mm_per_s": 2.89, "Vzz_1e21_V_per_m2": 26.6, "asymmetry": 0.4, "Vzz_axis": "at 73° to its shortest bond (to Ge)"}}}, "ground_state": {"method": "r²SCAN+rVV10", "program": "dft", "energy_above_hull_meV_per_atom": 38, "magnetic_order": "none"}, "notes_on_the_results": {"notes": ["The parameters are for atoms at rest. Velocities are for the γ ray of 77.3 keV. The splitting has the sign of eQVzz, for the ground level's tabulated quadrupole moment Q of +547 mb (Stone, IAEA, INDC(NDS)-0833, 2021).", "At Au the isomer shift comes out as +3.00 mm/s.", "By Löwdin's projections in the DFT code, Au's d orbitals hold 9.57 electrons, and dxy + dx²−y² − (dxz + dyz)/2 − dz² is −0.12, with z along the axis of Vzz. These counts move charge from anions to cations, so they compare only between sites with like neighbours, and to about 0.03 electron. A positive imbalance makes Vzz more positive, but uneven p orbitals, which aren't counted, often outweigh it.", "The isomer shift is against a source in Pt, from the density at the nucleus by a straight line that is fitted to the measured shifts of 12 sites. It misses those by nearly a fifth of their range, so the shift isn't given as a value."]}, "run_times": {"this_property": ["r²SCAN+rVV10 single point with electric field gradients (6 atoms, 2,548 k-points): 2.0 min on 4 vCPUs (Intel Xeon).", "r²SCAN+rVV10 single point with electric field gradients on a coarser k-mesh as a check (6 atoms, 1,210 k-points): 88 s on 4 vCPUs (Intel Xeon).", "r²SCAN+rVV10 single point (6 atoms, 576 k-points): 43 s on 4 vCPUs (AMD EPYC).", "Together these used 17 vCPU-minutes."]}}